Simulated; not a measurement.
{"material": "amorphous Si₈₂B₁₈ oxide", "nominal_atomic_percent": {"B": 6.19, "O": 65.64, "Si": 28.18}, "how_its_cells_were_made": "The learned potential PET-MAD-S 1.6 cooled 6 melts of about 99 atoms (starting temperature 4400 to 4500 K) at 120 K/ps, with its pressure corrected to DFT's, to 45% of their starting temperature, and then to 300 K in a few ps. VASP, in r²SCAN+rVV10 without spin, then relaxed each glass's atoms and volume at 0 K. Springs kept the hot anions from pairing. So fast a quench leaves more disorder than a real glass has, and the composition may really crystallise or unmix.", "cell": "Number 1 of 6. One cell's values scatter about the glass's.", "atoms_in_the_cell": {"B": 6, "O": 65, "Si": 28}, "structure": {"method": "A learned potential's quench, last relaxed in r²SCAN+rVV10 by our DFT code.", "cubic_cell_side_angstrom": 11.345, "positions_angstrom": {"B": [[10.14, 5.09, 3.8], [1.98, 2.39, 5.77], [10.94, 0.28, 8.28], [9.39, 10.23, 3.77], [5.83, 7.4, 3.82], [8.35, 0.56, 11.3]], "O": [[4.51, 1.86, 0.06], [6.76, 8.58, 9.11], [0.06, 5.28, 4.26], [9.83, 8.43, 10.05], [5.39, 1.24, 6.27], [10.86, 6.25, 8.97], [1.42, 0.56, 3.29], [3.47, 6.43, 11.3], [7.18, 1.26, 11.12], [6.45, 6.54, 7.52], [0.93, 3.98, 8.97], [1.84, 8.79, 7.39], [5.52, 6.92, 5.06], [5.42, 1.42, 9.09], [1.39, 7.3, 5.24], [5.4, 10.76, 10.84], [0.19, 1.49, 8.45], [6.85, 8.83, 0.95], [2.08, 6.37, 8.55], [0.52, 5.29, 6.76], [8.46, 10.13, 2.76], [5.75, 6.25, 10.04], [2.63, 5.05, 5.18], [5.26, 6.79, 2.74], [10.99, 9.97, 0.45], [4.27, 4.31, 3.26], [10.44, 1.73, 3.17], [8.63, 9.26, 7.43], [9.18, 4.35, 4.44], [5.08, 3.89, 5.73], [5.74, 10.48, 2.2], [10.84, 8.83, 6.21], [7.14, 2.67, 4.61], [8.97, 10.32, 5.07], [8.28, 6.4, 9.39], [10.87, 3.05, 0.94], [6.86, 4.85, 3.17], [2.2, 2.56, 7.09], [10.71, 10.21, 3.47], [1.62, 8.28, 11.34], [6.96, 11.12, 7.94], [1.56, 9.88, 4.95], [1.25, 3.19, 2.86], [3.44, 8.39, 9.48], [11.14, 7.69, 1.78], [9.91, 6.14, 0.05], [0.78, 5.3, 1.26], [8.65, 10.75, 10.63], [2.25, 3.25, 0.5], [6.71, 8.43, 3.68], [9.81, 5.58, 2.56], [6.07, 8.99, 6.64], [5.37, 4.89, 0.95], [1.56, 9.53, 2.29], [8.42, 3.01, 2.26], [10.38, 11.3, 7.07], [9.3, 1.02, 0.82], [7.04, 2.56, 7.3], [4.13, 8.86, 0.65], [4.09, 4.14, 10.16], [4.0, 7.38, 7.09], [2.55, 2.02, 9.59], [3.02, 2.53, 4.88], [0.73, 2.15, 5.26], [10.9, 10.74, 9.31]], "Si": [[9.74, 2.22, 1.78], [7.02, 9.46, 2.48], [7.9, 3.72, 3.62], [0.98, 3.7, 1.35], [6.21, 1.18, 7.7], [0.65, 8.89, 1.12], [3.76, 3.97, 4.76], [9.72, 9.95, 6.46], [6.16, 2.68, 5.89], [3.36, 2.81, 10.75], [0.76, 5.47, 8.34], [5.42, 5.18, 2.53], [5.52, 7.46, 6.57], [6.81, 6.94, 9.05], [2.84, 7.74, 8.13], [5.65, 1.0, 10.63], [1.09, 8.7, 5.95], [5.47, 9.74, 0.73], [1.16, 5.71, 5.35], [0.98, 10.38, 3.53], [0.64, 1.92, 3.65], [10.77, 6.18, 1.4], [9.73, 6.83, 9.95], [10.08, 9.97, 10.46], [3.18, 7.99, 11.03], [4.69, 5.43, 10.93], [7.08, 9.52, 7.81], [1.43, 2.5, 8.52]]}}, "density": {"method": "The volume that VASP's r²SCAN+rVV10 gave after the learned potential's quench.", "known_error": "It was 4% from the measured density (root mean square) in 45 oxide glasses and dense films.", "g_per_cm3": 2.15}, "thermal_conductivity": {"method": "Calculated by the harmonic theory of Allen and Feldman, in r²SCAN+rVV10 without spin, by our plane-wave PAW DFT code. That relaxed the cell's atoms again at its volume, to 0.003 eV/Å, and found its force constants by perturbation theory, at 500 eV and Γ. They were interpolated to 4×4×4 wavevectors, with the long-ranged forces of the Born charges. A mode's diffusivity sums its couplings to the others by the heat flux, and we gave that sum's delta function a Gaussian's standard deviation of 1.6 meV, which is four spacings of the lower half of the modes. The modes have Bose–Einstein statistics, and the structure is frozen at every temperature. Anharmonicity, the long free paths of sound waves, any electrons' heat and a film's interfaces are left out.", "known_error": "It usually reads low, and it failed its check on films. For about 55 bulk oxide glasses at room temperature, it gave a median 0.8 of the measured value, and 0.65 to 1.1 for eight in ten. About a quarter of those were measured as diffusivities, which we multiplied by our own heat capacities. For 19 oxide and nitride films the median was 0.8 too, but that range was 0.5 to 1.6, and it predicted the changes between one laboratory's films no better than assuming none. In–Zn and In–Ga–Zn oxides read 0.45 to 0.75, and no oxide of Hf or Zr could be checked. Other temperatures are nearly unchecked, and the cold values can be much lower still, as Si₃N₄'s was at 100 K.", "at_300_k_w_per_m_k": 0.954, "along_x_y_and_z_at_300_k_w_per_m_k": [1.02, 0.832, 1.01], "by_temperature_w_per_m_k": {"100 K": 0.472, "150 K": 0.658, "200 K": 0.789, "250 K": 0.883, "300 K": 0.954, "400 K": 1.05, "500 K": 1.11, "600 K": 1.15}}, "dielectric_response": {"method": "Perturbation theory in r²SCAN+rVV10 by our DFT code, on a shifted 2×2×2 mesh, with the ions' part from the harmonic modes at Γ. One soft mode can dominate that part in a cell.", "known_error": "These weren't themselves checked against measurements. In 356 oxide cells both constants were a median 2% above those of a method in VASP, whose static constant erred by about 25% against measured oxides. That one was 1.6 to 1.8 times too high for five of nine films with much La or Zr, and only 0.4 to 0.6 of the four highest measured constants, those of Nb₂O₅, SrTa₂O₆, LaLuO₃ and a bismuth borate.", "electronic_dielectric_constant": 2.13, "static_dielectric_constant": 3.65, "mean_born_charges_e": {"B": 2.24, "O": -1.59, "Si": 3.2}}, "run_times": ["r²SCAN+rVV10 relaxation, perturbation theory with a field and Allen–Feldman sums in our DFT code (99 atoms): 406 s on 16 vCPUs (AMD EPYC)."]}